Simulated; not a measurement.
{"formula": "YV6Sn4", "space_group": "R-3m", "property": "Bader charges", "method": {"name": "r²SCAN, with Bader's analysis of the density", "program": "our DFT code", "known_error": "In our tests on over 100 crystals, our DFT code's and VASP's mean charges of an element differed by 0.01 e in the median, and by about 0.3 e at most, in perchlorates, where our DFT code's match a calculation with all the electrons."}, "notes": ["Sites are numbered by element in the order of the structure's list, and are given only where an element's atoms differ by 0.05 e or more.", "A Bader charge is not an oxidation state: in a salt it's usually smaller, and in an alloy it also counts how the atoms share the space.", "Our own script averages the atoms' charges, and gives any maximum of the density on a bond between two like atoms of a non-metal or metalloid to those atoms.", "Electrons between the atoms, as in an electride, count as an atom's unless the density has a maximum there.", "The values leave out spin–orbit coupling.", "The remaining notes are on the crystal's structure and ground state.", "r²SCAN can give a metal moments that are too large, or that the real one lacks, and can choose the wrong order."], "caution": "The crystal's structure or ground state is in some doubt; see the notes after the results.", "structure": {"cell": {"a": 5.574, "c": 22.106}, "sites": [["Y", "3a", 0, 0, 0], ["V", "18h", 0.1514, 0.8486, 0.4393], ["Sn", "6c", 0, 0, 0.1315], ["Sn", "6c", 0, 0, 0.3292]], "relaxed_in": "r²SCAN", "starting_structure": "a calculated one from the Open Quantum Materials Database"}, "values": {"mean_charges_e": {"Y": 1.55, "V": 0.51, "Sn": -1.15}, "charges_of_unlike_sites_e": {"Sn1": -1.25, "Sn2": -1.05}, "mean_basin_volumes_Å3": {"Y": 15.6, "V": 13.4, "Sn": 25.6}}, "ground_state": {"method": "r²SCAN", "program": "our DFT code", "energy_above_hull_meV_per_atom": 35, "magnetic_order": "antiferromagnetic", "kind_of_order_is_decided_in_this_method": false}, "notes_on_the_results": {"notes": ["The remaining notes are on the crystal's structure and ground state.", "The magnetic order is undecided, since the lowest states are too close to rank with confidence.", "In its magnetic order, a distortion strains the crystal by up to 1.0% and shifts atoms by up to 0.08 Å, which is averaged out in the structure that is given."]}, "run_times": {"this_property": ["Our DFT code, r²SCAN single point with Bader charges (11 atoms, 450 k-points, spin-polarised): 1.9 min on 16 vCPUs (AMD EPYC)."]}}